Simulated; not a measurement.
{"formula": "K3NpO4(OH)2·2H2O", "space_group": "P2_1/c", "property": "surface energy and band edges", "of": {"face": "(1 0 0)", "termination": "H, with O at 0.83 Å and K at 1.06 Å beneath it as cut"}, "method": {"name": "r²SCAN on a slab, with HSE06 for the band edges that are marked so", "program": "dft", "known_error": "In our tests on ten faces, ionisation energies were on average 0.4 eV off in HSE06 and 0.8 in r²SCAN, and up to 1.1 and 1.7 too low (MgO), and seven faces' affinities 0.3 and 0.4 eV off on average, and up to 0.9 and 1.2; the surface energy is untested."}, "notes": ["The cut isn't flat, but goes round some atoms.", "The slab is bare and stoichiometric. A learned potential (PET-OMat) chose its cut and starting positions, from which r²SCAN relaxed it, with its middle held. A reconstruction may have been missed.", "The remaining notes are on the crystal's structure and ground state.", "Where empty 5f levels set the gap, that in r²SCAN can be far narrower than a hybrid functional's, and we haven't tested it against measurement.", "With spin–orbit coupling a gap in r²SCAN is usually too narrow, so it needn't be nearer the real one than the gap without."], "structure": {"cell": {"a": 7.8, "b": 8.35, "c": 7.712, "beta": 119.4}, "sites": [["K", "2a", 0, 0, 0], ["K", "4e", 0.4133, 0.1943, 0.4595], ["Np", "2c", 0, 0, 0.5], ["O", "4e", 0.1347, 0.1954, 0.5793], ["O", "4e", 0.1714, 0.5657, 0.903], ["O", "4e", 0.224, 0.6048, 0.3206], ["O", "4e", 0.4467, 0.5025, 0.6879], ["H", "4e", 0.1916, 0.7155, 0.3328], ["H", "4e", 0.3634, 0.5406, 0.5479], ["H", "4e", 0.4306, 0.5378, 0.3032]], "relaxed_in": "r²SCAN", "starting_structure": "a calculated one from the Materials Project", "slab": {"atoms": 108, "thickness_A": 20.4, "surface_cell": {"a": 7.71, "b": 8.35, "gamma": 90.0}}}, "values": {"surface_energy_J_per_m2": 0.33, "ionisation_energy_eV": 4.38, "electron_affinity_eV": 2.57, "ionisation_energy_hse06_eV": 5.28, "electron_affinity_hse06_eV": 1.56, "gap_at_face_eV": 1.81, "tensile_surface_stress_averaged_over_directions_N_per_m": 0.1, "outer_atoms_move_out_from_slab_middle_A": {"H": 0.09}}, "ground_state": {"method": "r²SCAN", "program": "dft", "energy_above_hull_meV_per_atom": 0, "magnetic_order": "none"}, "notes_on_the_results": {"notes": ["The band edges in HSE06 rest on its gap for the crystal, of 3.71 eV. Spin–orbit coupling, which is left out, may narrow this gap, as it does those of UO₃'s forms by 0.4 to 1.0 eV (Wei et al., 2025). Without it, HSE06's gaps for four of those are 0.3 to 1.3 eV wider than the measured ones.", "The cut breaks 18.6 K–O (2.87 to 3.07 Å) bonds per nm², besides 6.2 K–O (3.18 Å) contacts and 6.2 H···O (1.77 Å) hydrogen bonds, for the two new faces together.", "The values leave out spin–orbit coupling, which takes the crystal's gap from 1.81 to 1.49 eV, and can move both band edges."]}, "run_times": {"this_property": ["The learned potential PET-OMat, first guess at the structure, which DFT may not use (36 atoms): 14 s on 4 vCPUs (AMD EPYC).", "The learned potential PET-OMat, screening and relaxations of candidate slabs, 4 runs: from 2.8 min (at most 128 atoms, 1 face) to 13 min (at most 128 atoms, 12 faces) on 16 vCPUs, summing to 27 min.", "r²SCAN relaxation in a fixed cell, 7 runs (cell with vacuum): from 2.6 min (72 atoms, 6 k-points, 12 steps) to 30 min (72 atoms, 6 k-points, 31 steps) on 16 vCPUs, summing to 73 min.", "r²SCAN single point, 12 runs: from 6 s (36 atoms, 36 k-points) to 3.9 min (108 atoms, 9 k-points, cell with vacuum) on 16 vCPUs, summing to 15 min.", "r²SCAN single point (36 atoms, 3×3×3 k-mesh): 30 s on 4 vCPUs (Intel Xeon).", "r²SCAN single point with band energies, 3 runs (108 atoms, 9 k-points, cell with vacuum): from 3.1 min (bands at 16 k-points) to 8.8 min (bands at 20 k-points) on 16 vCPUs, summing to 15 min.", "r²SCAN single point with band energies, 2 runs (36 atoms, bands at 1 k-point): 40 s (20 k-points) and 42 s (3×3×3 k-mesh) on 4 vCPUs (Intel Xeon).", "HSE06 single point with band energies (36 atoms, 3×3×3 k-mesh, bands at 2 k-points): 4.3 min on 16 vCPUs (Intel Xeon).", "HSE06 single point, 3 runs (72 atoms, 4 k-points, cell with vacuum): 20 to 32 min each on 16 vCPUs, summing to 81 min.", "Together these used 58 vCPU-hours.", "These runs were for 4 cuts of its faces together."]}}